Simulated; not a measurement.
{"property": "core-level binding energies and their shifts (XPS)", "surface": "Mo(110), with half a layer of O in threefold hollows (2×1)", "species": "SiCl4 (silicon tetrachloride), after a reaction on the surface. It is split into Cl3Si (bonded to the surface's O) and Cl (bonded to the surface's Mo). Within the adsorbate 1 Si–Cl bond opened.", "structure_from": "r²SCAN+rVV10 in our DFT code relaxed it, after a search with a learned potential. That search was for the whole adsorbate and met this product on the way, so other products may lie lower, and the barrier to it wasn't calculated. In that functional it lies at -2.07 eV from the clean slab and the free adsorbate.", "series": ["Core levels of the products of the adsorption of the chlorosilanes on Mo(110), with half a layer of O in threefold hollows (2×1), changing the number of Cl", "Core levels of the products of the adsorption of the compounds SiX4 on Mo(110), with half a layer of O in threefold hollows (2×1), changing the ligands", "Core levels of the products of the adsorption of the compounds MCl4 on Mo(110), with half a layer of O in threefold hollows (2×1), changing the central atom M", "Core levels of the products of the adsorption of SiCl4 on metals with adsorbed O, changing the metal, with its usual cover of O", "Core levels of the products of the adsorption of SiCl4 on the metals, nitrides and oxides that meet in selective deposition, changing the surface"], "slab": "The slab was cut from the bulk crystal, with 4 atomic layers. The lowest 2 are held at the bulk's places. Here its cell has 64 Mo, 8 O, Si and 4 Cl in all, on 1.12 nm², which makes 0.89 of the added species per nm². The pattern of O is borrowed from W(110).", "definition": "A binding energy is the energy that takes one electron out of that atom's core shell, with the other electrons relaxed and the nuclei held, as in the main line of an X-ray photoelectron spectrum (XPS). It counts from the Fermi level. For a shift from a gas, the clean face's work function is added. A shift is this line less the other, so that a positive one is a higher binding energy. Its initial-state part is the change in the depth of the shell's Kohn–Sham level without a hole, and its final-state part is the rest, which is negative where the hole is better screened. Satellites, multiplets and vibrations are left out.", "method": "Plane-wave PAW DFT in VASP 6.6.1, in r²SCAN, RPBE and PBEsol, all on that one structure, with a cutoff of 450 eV, real-space projectors, Gaussian smearing of 0.15 eV, a Γ-centred 3×3 mesh, and the Coulomb kernel cut off across the vacuum. The PAW files are Mo_sv, O, Si_GW and Cl_GW. Each energy is the difference of two self-consistent total energies, with and without the hole (ΔSCF). The hole is spherical and has no spin, and the rest of the core is frozen. The runs have no spin. The electron goes to the Fermi level. Our own classical correction, for a charge and its mirror image with the calculated dipole, takes out the repulsion of the hole's periodic images. Charges are Bader's, from critic2, and count the hole's own. They're only a rough guide to a shift, since a hole makes its atom's basin swell, and the border between two atoms of one element moves easily. So a species' gain of Bader electrons overstates what the hole draws from the slab, most of all where its atom is bonded to the surface. A bond here is a distance within about 0.4 Å of the sum of two covalent radii.", "scale": "The calculation gives only differences, so each functional is made to match one measured line of each element, which no shift depends on: Si 2p3/2 at 107.1 eV in SiH4 gas (our estimate from the 107.3 eV that Ozaki et al., 2016 give for Si 2p, which we take for the doublet's centre); Cl 2p3/2 at 207.39 eV in HCl gas (as given by Beach, 1985); Mo 3d5/2 at 227.9 eV from the Fermi level in molybdenum (as given by the X-Ray Data Booklet); O 1s at 539.9 eV in H2O gas (as given by Ozaki et al., 2016).", "known_errors": "Our lab check was on faces of metals, clean and with atoms or small molecules. r²SCAN missed 19 measured shifts of the substrate's own top atoms by 0.07 eV on average, or 20% of their mean size (RPBE by 0.06 eV and PBEsol by 0.06 eV), and by 0.1 at most, and had the right sign in 15 of the 15 of 0.2 eV or more. It missed 34 binding energies by 0.20 eV on average, or 0.05% (RPBE by 0.26 eV and PBEsol by 0.27 eV), and by 0.7 at most. In a change of those from one species or surface to another it missed by 0.29 eV, or 23% of the changes' mean size. That met our own marks. It had no case like this one, with such a species on this sort of substrate, so these values' errors may be larger. On the molecules by which we chose the PAW files, r²SCAN's shifts differed on average from those of all-electron PySCF, whose whole core relaxes, by 0.18 eV for Si (7%; 6 molecules; 0.11 eV in the final-state part alone), 0.09 eV for Cl (3%; 7 molecules; 0.03 eV in the final-state part alone), 0.17 eV for Mo (3%; 4 molecules; 0.04 eV in the final-state part alone) and 0.03 eV for O (2%; 8 molecules; 0.05 eV in the final-state part alone). In tests on Al, Cu or Ru, a line moved by 0.02 eV on average and 0.07 at most with the holes twice as far apart, at the same coverage (6 holes, in PBEsol); by 0.01 eV on average and 0.02 at most with a finer k-mesh (6 holes, in PBEsol); by 0.04 eV on average and 0.14 at most with a cutoff of 600 eV and exact projectors (6 holes, in r²SCAN). At the top of a tall species the holes' distance moved one by 0.11 eV. No thicker slab of a metal was tested. No shift of a surface species from a free molecule was checked against measurements, and such a one also has the error of the face's vacuum level. The lines are for this coverage, and include the field of the species in the other cells. In three PBEsol tests outside metals, a quarter of the coverage moved a line by 0.14 to 0.37 eV, or 14 to 27% of the species' change to the vacuum level. A line also depends on its structure: bonds 0.02 Å shorter moved one molecule's Hf 4f by 0.22 eV.", "substrate": {"about": "Its own lines are of a hole in a supercell of 64 atoms of the bulk crystal, at the slab's calculated lattice. The scales' crystals have lattices of their own, so even a pure metal's line can differ a little from the one that sets its scale.", "binding_energy_eV": {"Mo 3d5/2": {"r²SCAN": 227.9, "RPBE": 227.9, "PBEsol": 227.9}}, "clean_face's_work_function_eV": {"r²SCAN": 5.09, "RPBE": 4.9, "PBEsol": 5.16}, "work_function_with_the_species_in_r²SCAN_eV": 4.91}, "lines": [{"line": "Si 2p3/2", "atom": "Si1", "which_is": "Si in Cl3Si, bonded to 3 Cl, and to O of the surface", "atoms_like_it_with_itself": 1, "bond_lengths_ang": {"Cl": [2.02, 2.02, 2.03], "surface O": [1.64]}, "height_over_the_clean_face's_outermost_heavy_atom_ang": 1.9, "binding_energy_eV": {"r²SCAN": 103.42, "RPBE": 103.19, "PBEsol": 103.15}, "shifts": [{"from": "free SiCl4's Si bonded to 4 Cl", "eV": {"r²SCAN": -1.69, "RPBE": -1.82, "PBEsol": -1.68}, "initial-state_part_in_r²SCAN_eV": 0.17, "final-state_part_in_r²SCAN_eV": -1.86}], "in_r²SCAN": {"bader_charge_without_and_with_the_hole_e": [2.98, 2.47], "species'_gain_of_bader_electrons_with_the_hole": 0.68, "correction_for_the_hole's_images_already_included_eV": -0.05}}, {"line": "Cl 2p3/2", "atom": "Cl2", "which_is": "Cl, bonded to 3 Mo of the surface", "atoms_like_it_with_itself": 1, "bond_lengths_ang": {"surface Mo": [2.48, 2.55, 2.63]}, "height_over_the_clean_face's_outermost_heavy_atom_ang": 0.8, "binding_energy_eV": {"r²SCAN": 199.09, "RPBE": 199.13, "PBEsol": 199.19}, "shifts": [{"from": "free SiCl4's Cl bonded to Si", "eV": {"r²SCAN": -2.53, "RPBE": -2.57, "PBEsol": -2.35}, "initial-state_part_in_r²SCAN_eV": 0.66, "final-state_part_in_r²SCAN_eV": -3.19}], "in_r²SCAN": {"bader_charge_without_and_with_the_hole_e": [-0.55, -0.04], "species'_gain_of_bader_electrons_with_the_hole": 0.5, "correction_for_the_hole's_images_already_included_eV": -0.01}}, {"line": "Cl 2p3/2", "atom": "Cl3", "which_is": "Cl in Cl3Si, bonded to Si", "atoms_like_it_with_itself": 3, "bond_lengths_ang": {"Si": [2.02]}, "height_over_the_clean_face's_outermost_heavy_atom_ang": 2.6, "binding_energy_eV": {"r²SCAN": 200.3, "RPBE": 200.27, "PBEsol": 200.21}, "shifts": [{"from": "free SiCl4's Cl bonded to Si", "eV": {"r²SCAN": -1.33, "RPBE": -1.43, "PBEsol": -1.33}, "initial-state_part_in_r²SCAN_eV": 0.35, "final-state_part_in_r²SCAN_eV": -1.68}], "in_r²SCAN": {"bader_charge_without_and_with_the_hole_e": [-0.73, -0.03], "species'_gain_of_bader_electrons_with_the_hole": 0.4, "range_of_the_like_atoms'_initial-state_shifts_from_this_one_eV": [-0.1, 0.03], "correction_for_the_hole's_images_already_included_eV": -0.14}}, {"line": "Mo 3d5/2", "atom": "Mo4", "which_is": "surface Mo bonded to O and 10 Mo, and to Cl of the species", "atoms_like_it_with_itself": 2, "bond_lengths_ang": {"O": [2.07], "Mo": "2.61 to 3.23", "species Cl": [2.63]}, "height_over_the_clean_face's_outermost_heavy_atom_ang": -1.1, "binding_energy_eV": {"r²SCAN": 228.11, "RPBE": 228.06, "PBEsol": 228.06}, "shifts": [{"from": "the substrate's own line", "eV": {"r²SCAN": 0.21, "RPBE": 0.16, "PBEsol": 0.17}, "initial-state_part_in_r²SCAN_eV": 0.36, "final-state_part_in_r²SCAN_eV": -0.15}], "in_r²SCAN": {"bader_charge_without_and_with_the_hole_e": [0.49, 0.05], "correction_for_the_hole's_images_already_included_eV": 0.0}}, {"line": "O 1s", "atom": "O5", "which_is": "surface O bonded to 3 Mo, and to Si of the species", "atoms_like_it_with_itself": 1, "bond_lengths_ang": {"Mo": [2.17, 2.26, 2.27], "species Si": [1.64]}, "height_over_the_clean_face's_outermost_heavy_atom_ang": 0.3, "binding_energy_eV": {"r²SCAN": 531.92, "RPBE": 531.87, "PBEsol": 532.06}, "in_r²SCAN": {"bader_charge_without_and_with_the_hole_e": [-1.46, -0.92], "correction_for_the_hole's_images_already_included_eV": -0.03}}, {"line": "Mo 3d5/2", "atom": "Mo6", "which_is": "surface Mo bonded to 2 O and 10 Mo, and to Cl of the species", "atoms_like_it_with_itself": 1, "bond_lengths_ang": {"O": [2.04, 2.27], "Mo": "2.68 to 3.18", "species Cl": [2.55]}, "height_over_the_clean_face's_outermost_heavy_atom_ang": -1.1, "binding_energy_eV": {"r²SCAN": 228.3, "RPBE": 228.26, "PBEsol": 228.27}, "shifts": [{"from": "the substrate's own line", "eV": {"r²SCAN": 0.41, "RPBE": 0.36, "PBEsol": 0.37}, "initial-state_part_in_r²SCAN_eV": 0.56, "final-state_part_in_r²SCAN_eV": -0.15}], "in_r²SCAN": {"bader_charge_without_and_with_the_hole_e": [0.6, 0.17], "correction_for_the_hole's_images_already_included_eV": 0.0}}], "agreement_of_the_functionals": {"shifts_whose_sign_they_agree_on": 5, "shifts_whose_sign_they_disagree_on": 0, "their_mean_span": "0.11 eV, or 9% of the shifts' mean size"}, "clean_face's_top_atoms'_binding_energies_in_r²SCAN_eV": ["O bonded to 3 Mo, 0.0 Å deep: 530.12", "Mo bonded to 2 O and 10 Mo, 1.1 Å deep: 228.29", "Mo bonded to O and 10 Mo, 1.2 Å deep: 228.05", "Mo bonded to 14 Mo, 3.4 Å deep: 228.01"], "structure": {"about": "In Å, with z along the outward normal. The atoms with lines are numbered, and the rest of the species and the slab's nearest atoms follow.", "cell_ang": [[10.891, 0.0, 0.0], [-3.63, 10.268, 0.0], [0.0, 0.0, 21.0]], "atoms": ["Si1 0.00 0.00 0.00", "Cl2 1.97 2.93 -1.12", "Cl3 1.86 -0.38 0.68", "Mo4 2.22 4.67 -3.08", "O5 0.07 0.26 -1.62", "Mo6 0.54 2.00 -3.01", "Cl -1.25 -1.56 0.36", "Cl -0.75 1.62 0.94", "O -0.92 2.95 -1.95", "O 3.74 5.49 -1.93", "Mo 1.47 -0.59 -3.05", "Mo -1.40 -0.45 -3.18", "Mo 3.22 2.00 -3.05", "Mo -0.39 4.56 -3.09", "Mo 1.36 7.16 -3.12", "O 0.95 -2.23 -1.95", "Mo 1.46 3.29 -5.29", "Mo 3.28 5.86 -5.28", "Mo -0.36 0.71 -5.29", "Mo -2.26 2.07 -3.15", "O 4.71 2.90 -1.93", "Mo 5.11 4.52 -3.07", "Mo 0.54 5.86 -5.33", "Mo 4.20 7.08 -3.07", "Mo -1.26 3.28 -5.28", "Mo 2.34 0.73 -5.30", "Mo 4.17 3.29 -5.25", "O 2.75 8.03 -1.96"]}, "run_times": ["the ground state of a slab in VASP, in PBEsol and then RPBE and then r²SCAN (77 atoms): 1,890 s on 16 vCPUs (AMD EPYC).", "a core hole of a slab in VASP, in PBEsol and then RPBE and then r²SCAN, 6 runs (77 atoms): 2,551 to 3,977 s each on 16 vCPUs (AMD EPYC, Intel Xeon)."]}